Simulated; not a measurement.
{"step": "CHCCHCHCO* → CHCCHCHC* + O*", "face": "Ir(100)", "about": "Part of a network of reactions for the thermal atomic layer deposition of Ir on itself. The slab was cut from the crystal at rev-vdW-DF2's lattice (a = 3.859 Å), and is 7.7 Å thick, with its lowest 60% of atoms held. In rev-vdW-DF2 its surface energy is 22% above that of the lowest face that was tried, (111). In rev-vdW-DF2's tests of this slab with Cl, CO and an adatom, a finer k-mesh than the energies' moved an energy of adsorption by up to 0.009 eV (0.5%), a wider cell (where the site was the same) by 0.02 eV (0.9%), and more held layers by 0.06 eV (3.3%), where the percentages are of those energies' mean size. This face is as it was cut. A real clean Ir(100) takes on a denser, nearly hexagonal top layer, which many adsorbates undo, and which wasn't calculated.", "method": "Plane-wave PAW DFT in our DFT code. rev-vdW-DF2 made the structures and vibrations, from starts that learned potentials proposed, and r²SCAN+rVV10, optB88-vdW and RPBE are single points on those structures. optB88-vdW is close kin to rev-vdW-DF2, so their agreement shows little, and RPBE has no dispersion, so it binds large fragments too weakly. A star marks what is adsorbed. Each fragment is alone in its cell on a clean face, where a film that grows is crowded and rough. Energies are electronic, with no zero-point energy unless they say so. The slab is Ir80, with its lowest 48 atoms held, in a cell of 1.19 nm² by 25 Å, with a dipole correction. Its k-mesh is 2×2 shifted for structures and 3×3 shifted for energies, which are extrapolated from a Gaussian smearing of 0.2 eV. Each energy had a search for lower electronic states. rev-vdW-DF2's also tested for a magnet, and the other methods have spin only where it found one. Wavenumbers are with the slab held still, so by the reduced mass the stretch of a bond to one of its atoms is too low, by up to about half where that atom is much the lighter. Reactants and products are each at their lowest found, and apart, from runs that aren't among those timed here. Atoms count as bonded within 1.22 times the sum of their covalent radii plus 0.1 Å, and hollows of different stacking aren't told apart.", "search": "The learned potential PET-MAD began 18 scans and 40 guesses with the bonds half made, and refined the lowest, which it also tried at 24 other places. Another learned potential climbed from 32 copies of the lowest tops. DFT tried 3 of the lowest paths, and a lower one may exist. Moves between sites and conformers are taken to be faster than the step. One calculator jumped between all these structures, which is the likely cause of any warning on its trajectory's energy.", "known_errors": ["Against 15 barriers of small molecules on Ru, Rh, Ir and NiAl, derived from measurements (three are those of functionals that match molecular beams, one of them RPBE), the mean absolute error was 0.41 eV (46% of the mean size) in rev-vdW-DF2, 0.50 (55%) in r²SCAN+rVV10, 0.35 (39%) in optB88-vdW and 0.16 (18%) in RPBE. On average rev-vdW-DF2 put the 7 from the gas 0.56 eV (77%) too low, the 5 splittings on the surface 0.29 eV (31%) too low and the 3 recombinations 0.28 eV (22%) too high. In rev-vdW-DF2, 29 differences between them of over 0.2 eV (0.87 on average) were 58% off, and 86% had the right sign. So rev-vdW-DF2 missed our pass mark (0.2 eV and 25%, with differences under 50% off and 85% right in sign). RPBE met it. Trends between faces are barely tested. No measured case had a halogen, a precursor or a large ligand, or was on Mo or a silicide.", "A random 162 steps were searched again on PET-MAD alone, about three times as hard and from another seed. In rev-vdW-DF2 its top was over 0.1 eV lower (about 14% of a typical barrier) in 24, and that much higher in 11. Only 10 of the lower ones were converged saddles that lead to the products, and those were at most 0.5 eV lower.", "As a test of the program alone, VASP made r²SCAN+rVV10 single points on the same structures for 1099 steps of smaller fragments without spin. Its barriers differed from our DFT code's by a mean 0.004 eV (0.6% of their mean size), and by at most 0.03."], "outcome": "The top is a saddle that was converged on DFT's forces, with a negative curvature along its mode. DFT relaxations from its two sides gave the structures before and after it. Those could stop at 0.05 eV/Å, so either may be a shelf and no true minimum.", "top_above_the_reactants_eV": {"rev-vdW-DF2": 0.78, "r²SCAN+rVV10": 0.81, "optB88-vdW": 0.73, "RPBE": 0.91, "range": "0.18 eV, 22% of their mean size (0.08 eV without RPBE)"}, "reaction_energy_eV": {"rev-vdW-DF2": 0.11, "r²SCAN+rVV10": -0.01, "optB88-vdW": 0.13, "RPBE": 0.33, "range": "0.34 eV, 234% of their mean size (0.14 eV without RPBE)", "signs": "too near zero to tell"}, "rates": {"about": "By transition-state theory, at kT/h over the highest in free energy of the top and the two sides, with no tunnelling, diffusion or count of equivalent paths. Where two fragments meet, a constant is per site, and is to be multiplied by both coverages. The adsorbate's atoms vibrate harmonically on a rigid slab, with imaginary modes and those under 50 cm⁻¹ raised to that, which understates the entropy of what is loosely bound.", "°C": [200, 300, 400], "forward": {"rev-vdW-DF2_zero_point_change_to_the_top_eV": -0.04, "rev-vdW-DF2_prefactor_over_the_top_at_300_°C_per_s": "2.8e+12", "log10_rate_constant_per_s": {"rev-vdW-DF2": [4.5, 6.0, 7.0], "r²SCAN+rVV10": [4.2, 5.7, 6.7], "optB88-vdW": [5.1, 6.4, 7.3], "RPBE": [3.1, 4.8, 6.0], "range": [2.0, 1.6, 1.3], "range_without_RPBE": [0.9, 0.7, 0.6]}}, "backward": {"rev-vdW-DF2_zero_point_change_to_the_top_eV": -0.02, "rev-vdW-DF2_prefactor_over_the_top_at_300_°C_per_s": "7.5e+12", "log10_rate_constant_per_s": {"rev-vdW-DF2": [5.8, 7.1, 8.0], "r²SCAN+rVV10": [4.3, 5.8, 6.9], "optB88-vdW": [6.6, 7.8, 8.5], "RPBE": [6.8, 7.9, 8.6], "range": [2.5, 2.1, 1.7], "range_without_RPBE": [2.3, 2.0, 1.6]}}}, "in_rev-vdW-DF2": {"apart": {"CHCCHCHCO*": "C to 2 Ir (×2); C to 1 Ir (×3)", "CHCCHCHC*": "C to 2 Ir (×3); C to 1 Ir (×2)", "O*": "O to 2 Ir"}, "along_the_path": {"before": {"eV_against_the_top_on_the_structures_mesh": -0.66, "parting_C8–O9_Å": 1.4, "bonded": "C to 2 Ir (×3); O to 2 Ir"}, "top": {"eV_against_the_top_on_the_structures_mesh": 0.0, "parting_C8–O9_Å": 2.02, "bonded": "C to 2 Ir (×3); O to 2 Ir"}, "after": {"eV_against_the_top_on_the_structures_mesh": -0.43, "parting_C8–O9_Å": 3.02, "bonded": "C to 2 Ir (×3); O to 2 Ir"}}, "at_the_top": {"bonds_to_the_slab_Å": {"C1–Ir(s)": [2.09, 2.13], "C3–Ir(s)": [2.09, 2.19], "C8–Ir(s)": [1.96, 2.0], "O9–Ir(s)": [2.0, 2.01]}, "own_bonds_Å": {"C1–H2": 1.1, "C1–C3": 1.45, "C3–C4": 1.46, "C4–H5": 1.09, "C4–C6": 1.37, "C6–H7": 1.09, "C6–C8": 1.43}, "bader_charge_e": -1.13, "bader_charges_e": {"C1": -0.24, "H2": 0.07, "C3": -0.21, "C4": 0.01, "H5": 0.06, "C6": 0.02, "H7": 0.07, "C8": -0.17, "O9": -0.74}, "work_function_eV": {"clean": 5.81, "with_it": 5.17}, "d_band_centre_of_the_bonded_atoms_when_clean_eV": -2.02, "largest_move_of_a_slab_atom_Å": 0.12, "wavenumbers_cm-1": "368i 139 216 280 322 351 387 421 439 462 533 538 627 695 757 772 902 976 1073 1109 1135 1205 1344 1447 2975 3057 3091", "structure_Å": "C1 0.00 0.00 1.55; H2 -0.01 -0.57 2.49; C3 0.12 1.45 1.59; C4 0.32 2.23 2.81; H5 -0.24 1.98 3.72; C6 1.22 3.26 2.76; H7 1.45 3.91 3.61; C8 1.75 3.50 1.45; O9 3.77 3.47 1.46; Ir(s) -1.31 -0.63 0.05; Ir(s) 1.38 -0.62 0.05; Ir(s) -1.31 2.10 0.06; Ir(s) 1.42 2.07 0.08; Ir(s) 1.41 4.87 0.08; Ir(s) 4.14 4.89 0.10; Ir(s) 4.13 2.05 0.09"}}, "run_times": ["a search for a fragment's poses with the learned potential PET-MAD (89 atoms): 711 s on 16 vCPUs (Intel Xeon).", "a search for a step's saddles with the learned potential PET-MAD (89 atoms): 560 s on 16 vCPUs (Intel Xeon).", "rev-vdW-DF2 search for a saddle and its ends in our DFT code, with the learned potential PET-MAD choosing the steps, 2 runs (89 atoms): 489 to 685 s each on 16 vCPUs (AMD EPYC).", "rev-vdW-DF2 relaxation of a slab in our DFT code (80 atoms): 58 s on 16 vCPUs (Intel Xeon).", "rev-vdW-DF2 single point on a slab in our DFT code, with a search for lower electronic states, 3 runs (80 to 89 atoms): 29 to 641 s each on 16 vCPUs (AMD EPYC).", "r²SCAN+rVV10 single point on a slab in our DFT code, with a search for lower electronic states, 2 runs (80 to 89 atoms): 193 to 288 s each on 16 vCPUs (AMD EPYC).", "optB88-vdW single point on a slab in our DFT code, with a search for lower electronic states, 2 runs (80 to 89 atoms): 49 to 91 s each on 16 vCPUs (AMD EPYC).", "RPBE single point on a slab in our DFT code, with a search for lower electronic states, 2 runs (80 to 89 atoms): 56 to 84 s each on 16 vCPUs (AMD EPYC).", "searches for saddles and their ends with a learned potential, and not DFT (89 atoms): 23 s on one shared H100.", "rev-vdW-DF2 force constants of an adsorbate by finite differences in our DFT code, 2 runs (89 atoms): 443 to 1,299 s each on 16 vCPUs (AMD EPYC, Intel Xeon)."]}